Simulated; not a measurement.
{"formula": "RhSbS3", "space_group": "Pnma", "property": "band gap", "method": {"name": "HSE06, without phonons or spin–orbit coupling, but for the values that name the coupling", "program": "dft"}, "notes": ["HSE06's band edges were sought on its k-mesh, at points where the ground state's bands lie at or near their edges, and where its own levels pointed to a narrower gap. So a place that symmetry doesn't fix is usually taken from those bands, and is only rough.", "The change that spin–orbit coupling makes to the gap is from HSE06 made self-consistent with it.", "Coordinates of k are in the reciprocal axes of the conventional cell."], "structure": {"cell": {"a": 8.754, "b": 3.666, "c": 12.498}, "sites": [["Rh", "4c", 0.1637, 0.25, 0.048], ["Sb", "4c", 0.0108, 0.25, 0.6697], ["S", "4c", 0.1745, 0.25, 0.4948], ["S", "4c", 0.2989, 0.25, 0.2109], ["S", "4c", 0.4952, 0.25, 0.6014]], "relaxed_in": "r²SCAN", "starting_structure": "a calculated one from the Alexandria database"}, "values": {"band_gap_eV": 1.24, "gap_type": "indirect", "valence_top_at": "Γ", "conduction_bottom_at": "zone-boundary point k = (0, 0.5, 0.5)", "least_direct_gap_eV": 1.75, "least_direct_gap_at": "near k = (0, 0, 0.33)", "band_gap_with_spin_orbit_eV": 1.23, "least_direct_gap_with_spin_orbit_eV": 1.72}, "ground_state": {"method": "r²SCAN", "program": "dft", "energy_above_hull_meV_per_atom": 12, "band_gap_eV": 0.76, "band_gap_with_spin_orbit_eV": 0.75, "magnetic_order": "none"}, "notes_on_the_results": {"on_the_method": {"known_error": "In our tests on 13 compounds of Ru, Rh or Os without moments, to which it gave under 2.3 eV, HSE06's gap was always wider than the measured one, by 0.35 eV on average."}}, "run_times": {"this_property": ["HSE06 single point with band energies (20 atoms, 48 k-points, bands at 7 k-points): 42 s on 32 vCPUs (AMD EPYC).", "HSE06 single point with band energies (20 atoms, 12 k-points, bands at 1 k-point): 17 s on 16 vCPUs (AMD EPYC).", "HSE06 single point (20 atoms, 48 k-points): 80 s on 32 vCPUs (AMD EPYC).", "HSE06+SOC single point with band energies (20 atoms, 12 k-points, bands at 1 k-point): 2.1 min on 32 vCPUs (AMD EPYC).", "Together these used 2.3 vCPU-hours."]}}